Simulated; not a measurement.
{"step": "cyclo[C(CHCH2)CHCHCHCH]* → cyclo[C(CHCH)CHCHCHCH]* + H*", "face": "Ir(211)", "about": "Part of a network of reactions for the thermal atomic layer deposition of Ir on itself. The slab was cut from the crystal at rev-vdW-DF2's lattice (a = 3.859 Å), and is 8.5 Å thick, with its lowest 50% of atoms held. It has (111) terraces three atoms wide, between (100) steps. In rev-vdW-DF2's tests of this slab with Cl, CO and an adatom, a finer k-mesh than the energies' moved an energy of adsorption by up to 0.008 eV (0.4%), a wider cell (where the site was the same) by 0.009 eV (0.5%), and more held layers by 0.02 eV (1.2%), where the percentages are of those energies' mean size.", "method": "Plane-wave PAW DFT in our DFT code. rev-vdW-DF2 made the structures and vibrations, from starts that learned potentials proposed, and r²SCAN+rVV10, optB88-vdW and RPBE are single points on those structures. optB88-vdW is close kin to rev-vdW-DF2, so their agreement shows little, and RPBE has no dispersion, so it binds large fragments too weakly. A star marks what is adsorbed. Each fragment is alone in its cell on a clean face, where a film that grows is crowded and rough. Energies are electronic, with no zero-point energy unless they say so. The slab is Ir72, with its lowest 36 atoms held, in a cell of 1.09 nm² by 25 Å, with a dipole correction. Its k-mesh is 2×2 shifted for structures and 3×3 shifted for energies, which are extrapolated from a Gaussian smearing of 0.2 eV. Each energy had a search for lower electronic states. rev-vdW-DF2's also tested for a magnet, and the other methods have spin only where it found one. Wavenumbers are with the slab held still, so by the reduced mass the stretch of a bond to one of its atoms is too low, by up to about half where that atom is much the lighter. Reactants and products are each at their lowest found, and apart, from runs that aren't among those timed here. Atoms count as bonded within 1.22 times the sum of their covalent radii plus 0.1 Å, and hollows of different stacking aren't told apart.", "search": "The learned potential PET-MAD began 18 scans and 40 guesses with the bonds half made, and refined the lowest, which it also tried at 24 other places. Another learned potential climbed from 32 copies of the lowest tops. DFT tried 2 of the lowest paths, and a lower one may exist. Moves between sites and conformers are taken to be faster than the step. One calculator jumped between all these structures, which is the likely cause of any warning on its trajectory's energy.", "known_errors": ["Against 15 barriers of small molecules on Ru, Rh, Ir and NiAl, derived from measurements (three are those of functionals that match molecular beams, one of them RPBE), the mean absolute error was 0.41 eV (46% of the mean size) in rev-vdW-DF2, 0.50 (55%) in r²SCAN+rVV10, 0.35 (39%) in optB88-vdW and 0.16 (18%) in RPBE. On average rev-vdW-DF2 put the 7 from the gas 0.56 eV (77%) too low, the 5 splittings on the surface 0.29 eV (31%) too low and the 3 recombinations 0.28 eV (22%) too high. In rev-vdW-DF2, 29 differences between them of over 0.2 eV (0.87 on average) were 58% off, and 86% had the right sign. So rev-vdW-DF2 missed our pass mark (0.2 eV and 25%, with differences under 50% off and 85% right in sign). RPBE met it. Trends between faces are barely tested. No measured case had a halogen, a precursor or a large ligand, or was on Mo or a silicide.", "A random 162 steps were searched again on PET-MAD alone, about three times as hard and from another seed. In rev-vdW-DF2 its top was over 0.1 eV lower (about 14% of a typical barrier) in 24, and that much higher in 11. Only 10 of the lower ones were converged saddles that lead to the products, and those were at most 0.5 eV lower.", "As a test of the program alone, VASP made r²SCAN+rVV10 single points on the same structures for 1099 steps of smaller fragments without spin. Its barriers differed from our DFT code's by a mean 0.004 eV (0.6% of their mean size), and by at most 0.03."], "outcome": "The top is a saddle that was converged on DFT's forces, with a negative curvature along its mode. DFT relaxations from its two sides gave the structures before and after it. Those could stop at 0.05 eV/Å, so either may be a shelf and no true minimum.", "top_above_the_reactants_eV": {"rev-vdW-DF2": 0.68, "r²SCAN+rVV10": 0.65, "optB88-vdW": 0.8, "RPBE": 0.87, "range": "0.22 eV, 29% of their mean size (0.15 eV without RPBE)"}, "reaction_energy_eV": {"rev-vdW-DF2": 0.08, "r²SCAN+rVV10": -0.02, "optB88-vdW": 0.19, "RPBE": 0.3, "range": "0.32 eV, 217% of their mean size (0.21 eV without RPBE)", "signs": "too near zero to tell"}, "rates": {"about": "By transition-state theory, at kT/h over the highest in free energy of the top and the two sides, with no tunnelling, diffusion or count of equivalent paths. Where two fragments meet, a constant is per site, and is to be multiplied by both coverages. The adsorbate's atoms vibrate harmonically on a rigid slab, with imaginary modes and those under 50 cm⁻¹ raised to that, which understates the entropy of what is loosely bound.", "°C": [200, 300, 400], "forward": {"rev-vdW-DF2_zero_point_change_to_the_top_eV": -0.15, "rev-vdW-DF2_prefactor_over_the_top_at_300_°C_per_s": "5.0e+12", "log10_rate_constant_per_s": {"rev-vdW-DF2": [7.0, 8.0, 8.8], "r²SCAN+rVV10": [7.3, 8.3, 9.0], "optB88-vdW": [5.8, 7.0, 7.9], "RPBE": [5.0, 6.4, 7.4], "range": [2.3, 1.9, 1.6], "range_without_RPBE": [1.5, 1.3, 1.1]}}, "backward": {"rev-vdW-DF2_zero_point_change_to_the_top_eV": -0.01, "rev-vdW-DF2_prefactor_over_the_top_at_300_°C_per_s": "9.7e+12", "log10_rate_constant_per_s": {"rev-vdW-DF2": [6.6, 7.8, 8.6], "r²SCAN+rVV10": [5.9, 7.2, 8.1], "optB88-vdW": [6.6, 7.8, 8.6], "RPBE": [7.0, 8.1, 8.9], "range": [1.1, 0.9, 0.8], "range_without_RPBE": [0.7, 0.6, 0.5]}}}, "in_rev-vdW-DF2": {"apart": {"cyclo[C(CHCH2)CHCHCHCH]*": "C to 1 Ir (×7)", "cyclo[C(CHCH)CHCHCHCH]*": "C to 2 Ir; C to 1 Ir (×6)", "H*": "H to 2 Ir"}, "along_the_path": {"before": {"eV_against_the_top_on_the_structures_mesh": -0.6, "parting_C1–H3_Å": 1.1, "bonded": "C to 1 Ir (×7)"}, "top": {"eV_against_the_top_on_the_structures_mesh": 0.0, "parting_C1–H3_Å": 1.5, "bonded": "C to 2 Ir; H to 1 Ir; C to 1 Ir (×6)"}, "after": {"eV_against_the_top_on_the_structures_mesh": -0.54, "parting_C1–H3_Å": 2.6, "bonded": "C to 2 Ir; H to 1 Ir; C to 1 Ir (×6)"}}, "at_the_top": {"bonds_to_the_slab_Å": {"C1–Ir(s)": [2.04, 2.38], "H3–Ir(s)": [1.71], "C4–Ir(s)": [2.25], "C6–Ir(s)": [2.21], "C7–Ir(s)": [2.17], "C9–Ir(s)": [2.16], "C11–Ir(s)": [2.29], "C13–Ir(s)": [2.16]}, "own_bonds_Å": {"C1–C4": 1.43, "C4–C6": 1.47, "C6–C7": 1.5, "C7–C9": 1.5, "C9–C11": 1.44, "C6–C13": 1.45, "C11–C13": 1.48}, "bader_charge_e": -0.3, "bader_charges_e": {"C1": -0.19, "C4": -0.06, "C6": -0.07, "C7": -0.09, "C9": -0.09, "C11": -0.08, "C13": -0.09}, "work_function_eV": {"clean": 5.53, "with_it": 4.47}, "d_band_centre_of_the_bonded_atoms_when_clean_eV": -2.05, "largest_move_of_a_slab_atom_Å": 0.13, "wavenumbers_cm-1": "875i 138 141 178 268 323 361 412 449 485 558 561 582 625 698 748 777 801 821 826 867 895 927 942 954 1034 1069 1112 1188 1232 1235 1283 1314 1358 1403 1768 2996 3007 3011 3087 3093 3112", "structure_Å": "C1 0.00 0.00 1.42; H2 0.30 -0.97 1.83; H3 1.10 0.95 1.78; C4 -1.37 0.36 1.62; H5 -2.02 -0.41 2.06; C6 -1.87 1.74 1.71; C7 -3.34 1.97 1.51; H8 -4.03 1.20 1.88; C9 -3.56 3.40 1.90; H10 -4.50 3.74 2.32; C11 -2.29 4.00 2.19; H12 -2.15 4.94 2.72; C13 -1.23 2.97 2.12; H14 -0.29 3.06 2.66; Ir(s) -1.25 0.11 -0.60; Ir(s) 1.24 0.92 0.08; Ir(s) -0.91 2.75 0.00; Ir(s) -3.39 1.89 -0.66; Ir(s) -3.07 4.45 0.08"}}, "run_times": ["a search for a fragment's poses with the learned potential PET-MAD (86 atoms): 677 s on 16 vCPUs (AMD EPYC).", "a search for a step's saddles with the learned potential PET-MAD (86 atoms): 663 s on 16 vCPUs (Intel Xeon).", "rev-vdW-DF2 search for a saddle and its ends in our DFT code, with the learned potential PET-MAD choosing the steps (86 atoms): 938 s on 16 vCPUs (Intel Xeon).", "rev-vdW-DF2 relaxation of a slab in our DFT code (72 atoms): 37 s on 16 vCPUs (AMD EPYC).", "rev-vdW-DF2 single point on a slab in our DFT code, with a search for lower electronic states, 3 runs (72 to 86 atoms): 23 to 762 s each on 16 vCPUs (AMD EPYC).", "r²SCAN+rVV10 single point on a slab in our DFT code, with a search for lower electronic states, 2 runs (72 to 86 atoms): 120 to 233 s each on 16 vCPUs (AMD EPYC, Intel Xeon).", "optB88-vdW single point on a slab in our DFT code, with a search for lower electronic states, 2 runs (72 to 86 atoms): 48 to 99 s each on 16 vCPUs (AMD EPYC, Intel Xeon).", "RPBE single point on a slab in our DFT code, with a search for lower electronic states, 2 runs (72 to 86 atoms): 37 to 44 s each on 16 vCPUs (AMD EPYC).", "searches for saddles and their ends with a learned potential, and not DFT (86 atoms): 28 s on one shared H100.", "rev-vdW-DF2 force constants of an adsorbate by finite differences in our DFT code, 3 runs (86 atoms): 497 to 1,392 s each on 16 vCPUs (AMD EPYC, Intel Xeon)."]}